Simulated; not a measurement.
{"formula": "K2UB2O7", "space_group": "C2/c", "property": "orbital make-up of the electronic states", "method": {"name": "r²SCAN, with Löwdin's projections of the states", "program": "our DFT code", "known_error": "In our tests on 61 crystals, our DFT code and VASP agreed within 0.05 eV on a centre and 1 point on a share nine times in ten, but another choice of orbitals often changes a share by 10 to 60% of itself, and typically moves a centre by 0.1 eV, or by 0.3 for an early metal's d and 0.7 for a metal's p."}, "notes": ["Our DFT code projects the states on free atoms' orbitals, made orthogonal by Löwdin's method, and our own script averages over energy, so counts and shares are approximate.", "A shell's centre is the mean energy of the middle 80% of its filled states, over all its element's atoms, and its marks are the means around their 10% and 90% points. Its count includes its share of the bonds, so a formally empty shell has one too.", "What a shell has below the lowest energy that is counted, as in the 2s bands of N, O and F, is left out, so its count can be short.", "Energies are from the valence-band top, and states are counted down to −12 eV, or −17 for K 3p. A shell may have gaps between its marks, so its centre is a mean and needn't be a level. Weight in a distant band can pull a mark far out, and the centre too.", "In reality the 5f states of U are much changed by spin–orbit coupling and by correlation, which are left out, so their figures are only a rough guide.", "The shares of the highest filled and the lowest empty state are means over any states that are degenerate with them. Those within 0.3 eV can differ, since a flatter band nearby can outweigh that state.", "The rest of the states lies in shells that aren't named, such as most elements' outer s, or in no orbital, as between the atoms. Most metals' empty p shells aren't projected on, so their neighbours' counts and shares take in part of that weight.", "The d shell of U is wide enough to take in part of the neighbours' states, so its weight in the filled states can be too high.", "The remaining notes are on the crystal's structure and ground state.", "Where empty 5f levels set the gap, that in r²SCAN can be far narrower than a hybrid functional's, and we haven't tested it against measurement.", "With spin–orbit coupling a gap in r²SCAN is usually too narrow, so it needn't be nearer the real one than the gap without."], "structure": {"cell": {"a": 12.169, "b": 5.169, "c": 12.236, "beta": 112.71}, "sites": [["K", "8f", 0.1026, 0.2243, 0.6585], ["U", "4c", 0.25, 0.25, 0], ["B", "8f", 0.0777, 0.2511, 0.3578], ["O", "4e", 0, 0.1452, 0.25], ["O", "8f", 0.1063, 0.4949, 0.8681], ["O", "8f", 0.1211, 0.0787, 0.4492], ["O", "8f", 0.2003, 0.3273, 0.1209]], "relaxed_in": "r²SCAN", "starting_structure": "a calculated one from the Open Quantum Materials Database"}, "values": {"filled_shells": {"K 3p": {"electrons_per_atom": 6.0, "centre_eV": -11.24, "lower_mark_eV": -11.3, "upper_mark_eV": -11.1}, "U 6d": {"electrons_per_atom": 1.7, "centre_eV": -3.3, "lower_mark_eV": -5.4, "upper_mark_eV": -1.7}, "U 5f": {"electrons_per_atom": 2.5, "centre_eV": -1.67, "lower_mark_eV": -3.5, "upper_mark_eV": -0.4}, "B 2p": {"electrons_per_atom": 1.1, "centre_eV": -4.29, "lower_mark_eV": -7.0, "upper_mark_eV": -2.3}, "O 2p": {"electrons_per_atom": 4.7, "centre_eV": -2.4, "lower_mark_eV": -5.4, "upper_mark_eV": -0.5}}, "shares_within_0.3_eV_of_the_valence_band_top_percent": {"O 2p": 82, "U 5f": 12, "B 2p": 1, "the rest": 6}, "shares_within_0.3_eV_of_the_conduction_band_bottom_percent": {"U 5f": 98, "O 2p": 1}, "shares_of_the_highest_filled_state_percent": {"O 2p": 88, "U 5f": 7, "the rest": 5}, "shares_of_the_lowest_empty_state_percent": {"U 5f": 100}}, "ground_state": {"method": "r²SCAN", "program": "our DFT code", "energy_above_hull_meV_per_atom": 0, "magnetic_order": "none"}, "notes_on_the_results": {"notes": ["The highest energy at which K 3p holds most of the states is −11.03 eV, and the next band begins 3.05 eV above that."]}, "run_times": {"this_property": ["Our DFT code, r²SCAN single point with density of states (24 atoms, 6×6×6 k-mesh, 12×12×12 k-mesh for the density of states): 3.0 min on 16 vCPUs (Intel Xeon)."]}}